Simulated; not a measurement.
{"formula": "Cs3Ag2PuBr9", "space_group": "P-3m1", "property": "magnetic ground state among collinear orders", "method": {"name": "r²SCAN+rVV10", "program": "dft", "known_error": "On compounds of Ce, Yb and the actinides in our tests, it told rightly whether a magnet has a net moment or is an antiferromagnet in 29 of 41, and gave moments to 30 of 43 that have no magnetic order."}, "notes": ["The moments are spins alone, and a site's is that within a sphere whose radius is about 0.4 of its atom's shortest bond.", "A label such as Br2 counts that element's sites, in the structure's order.", "The values with spin–orbit coupling rest on a further run, with no atom moved and the spins started along c. All the others leave it out. A small change in an actinide's spin doesn't show that the coupling matters little.", "A partly filled 5f shell has several states in r²SCAN, and a calculation can end in one that is up to 0.1 eV per atom above the lowest, with another gap and another ranking of the magnetic orders.", "The moments on plutonium are the spins alone, without the orbital moment, which opposes the spin and is usually as large or larger. The real moments on plutonium, and their order, may be quite different, or they may vanish. With five 5f electrons plutonium's real moment is about 1 μB at most, and with six it is zero, so a larger spin here doesn't mean a larger real moment.", "r²SCAN puts the filled 5f levels of plutonium too high and the empty ones too low, which can close a gap.", "The ground state's band edges weren't searched for again with spin–orbit coupling, so its gap with that may be too wide. The ground state's two gaps alone don't show whether spin–orbit coupling has inverted the bands.", "Without a U, r²SCAN+rVV10 can turn an insulating oxide or halide with moments into a metal.", "r²SCAN+rVV10 can give a metal moments that are too large, or that the real one lacks, and can choose the wrong order."], "caution": "Some of these results are doubtful; see the notes after them.", "values": {"magnetic_order": "antiferromagnetic", "kind_of_order_is_decided_in_this_method": true, "net_moment_μB_per_formula_unit": 0.0, "site_moments_μB": {"Pu": [4.38, -4.38], "Br2": [0.03, -0.03]}, "with_spin_orbit": {"sizes_of_spin_moments_μB": {"Pu": 4.12}}, "without_it_on_the_same_k_points": {"sizes_of_spin_moments_μB": {"Pu": 4.38}}, "list_of_orders_from_another_structure_or_filling": [{"order": "the ground state's order (spins opposed in 2/3 of the Pu–Pu pairs at 7.90 Å and all at 9.54 Å)", "energy_meV_per_magnetic_atom": -112}, {"order": "spins opposed in 2/3 of the Pu–Pu pairs at 7.90 Å and none at 9.54 Å", "energy_meV_per_magnetic_atom": -104}, {"order": "spins opposed in none of the Pu–Pu pairs at 7.90 Å and all at 9.54 Å", "energy_meV_per_magnetic_atom": -6.0}, {"order": "parallel spins", "energy_meV_per_magnetic_atom": 0}]}, "structure": {"cell": {"a": 7.857, "c": 9.641}, "sites": [["Cs", "1a", 0, 0, 0], ["Cs", "2d", "1/3", "2/3", 0.3066], ["Ag", "2d", "1/3", "2/3", 0.8491], ["Pu", "1b", 0, 0, 0.5], ["Br", "3e", 0.5, 0, 0], ["Br", "6i", 0.1685, 0.8315, 0.6634]], "relaxed_in": "r²SCAN+rVV10", "starting_structure": "a calculated one from the Alexandria database"}, "ground_state": {"method": "r²SCAN+rVV10", "program": "dft", "energy_above_hull_meV_per_atom": 15}, "notes_on_the_results": {"notes": ["By their coarse meshes of k-points, the list's energies can be several meV off.", "Spins are opposed in 2/3 of the Pu–Pu pairs at 7.86 Å and in all at 9.64 Å. The spins form alternating (011) layers, 5.6 Å apart. With its spins parallel, the net moment is 4.09 μB per formula unit, which counts the spin outside the spheres too.", "This is the lowest state found from eight collinear starts. The list's distances and energies, per Pu, are from rougher runs with fewer k-points, on the structure to which parallel spins first relaxed. With the two compared states relaxed and with the full k-points, this state lies 9.0 meV per Pu below parallel spins.", "Parallel spins gain 126 meV per Pu on leaving the crystal's symmetry, under which the electrons share a degenerate level's orbitals equally. That comes from filling some of those orbitals rather than others, together with the distortion, and mostly from the filling if the atoms hardly move. The comparison of the orders allows for it.", "Spin–orbit coupling, which the search of orders leaves out, splits an f shell's levels by itself, so the real crystal may gain nothing by distorting.", "In its magnetic order, a distortion strains the crystal by up to 0.7% and shifts atoms by up to 0.02 Å, which is averaged out in the structure that is given.", "The list is from before parallel spins gained 126 meV per Pu, so its differences hold much of that gain, and aren't couplings of the spins."]}}